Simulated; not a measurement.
{"formula": "V3Al", "space_group": "Pm-3n", "property": "phonon spectrum", "method": {"name": "harmonic phonons by finite displacements in r²SCAN", "program": "The DFT code for the forces and phonopy 4.13 for the interpolation, with our own scripts for the force constants and sums", "known_error": "In our tests on crystals that r²SCAN makes magnetic metals, the highest optical frequency at Γ, without any longitudinal shift, was typically 4% from the measured one and at worst 19% (12 crystals), but it gave a stable ferromagnet (hcp Co) a large imaginary mode in two programs."}, "notes": ["The force constants are from frozen waves at 4 distinct wavevectors, on a superlattice that is at least 9 Å across.", "Its magnetic state has less symmetry than its space group, as has any distortion that comes with it, which can split modes, and where it makes two kinds of one named point, the softer is listed.", "The electrons are smeared by 0.15 eV, which weakens any anomaly that comes from the Fermi surface.", "The sums over the modes are given whether or not the crystal survives to each temperature, and leave out anharmonicity, thermal expansion, the electrons' part and the spins' part.", "The k-points can move a metal's low modes far: in our tests a denser mesh raised one by half in one metal, and made a large imaginary one real in another.", "The spectrum is that of this magnetic state, and weak moments that the real metal lacks could hide an instability.", "An instability that the Fermi surface causes between the calculated wavevectors could be missed, as could a weak one to a uniform strain.", "The Debye temperature is that of a Debye spectrum with the same mean frequency, and can lie far from the usual one, which rests on the sound waves.", "Wavevectors q are in the reciprocal axes of the conventional cell.", "The remaining notes are on the crystal's structure and ground state.", "A real form can lie above another if it is made at high pressure or temperature. DFT can also misrank two forms, as r²SCAN puts rutile above anatase, and hcp Co above bcc.", "r²SCAN can give a metal moments that are too large, or that the real one lacks, and can choose the wrong order."], "caution": "Some of these results are doubtful; see the notes after them.", "structure": {"cell": {"a": 4.843}, "sites": [["V", "6c", 0.25, 0, 0.5], ["Al", "2a", 0, 0, 0]], "relaxed_in": "r²SCAN", "starting_structure": "a calculated one from the Materials Project"}, "values": {"has_imaginary_modes": false, "highest_frequency_cm-1": 360, "optical_frequencies_at_gamma_cm-1": [119, 119, 137, 147, 147, 183, 183, 190, 193, 193, 218, 218, 220, 232, 256, 331, 332, 346, 346, 355, 355], "frequencies_at_zone_boundary_cm-1": {"X": [93, 93, 101, 101, 166, 166, 178, 178, 192, 192, 205, 205, 210, 210, 222, 222, 243, 243, 322, 322, 346, 346, 356, 356], "M": [103, 109, 126, 161, 173, 178, 179, 184, 186, 194, 203, 211, 211, 213, 213, 218, 233, 260, 310, 328, 332, 348, 356, 360], "R": [172, 172, 172, 172, 178, 178, 190, 190, 190, 190, 192, 192, 207, 207, 207, 207, 221, 221, 327, 327, 348, 348, 348, 348]}, "dispersion_cm-1": {"(ζ, 0, 0)": {"ζ = 0": [0, 0, 0, 119, 119, 137, 147, 147, 183, 183, 190, 193, 193, 219, 219, 220, 232, 256, 331, 332, 347, 347, 355, 355], "ζ = 1/8*": [24, 27, 51, 118, 121, 140, 152, 159, 182, 183, 193, 193, 198, 215, 220, 226, 231, 253, 330, 332, 346, 348, 354, 356], "ζ = 1/4*": [49, 55, 99, 118, 121, 148, 165, 178, 184, 186, 194, 196, 211, 212, 223, 225, 236, 245, 327, 329, 345, 350, 352, 357], "ζ = 3/8*": [73, 81, 107, 114, 147, 158, 175, 177, 190, 193, 201, 203, 211, 219, 220, 221, 240, 242, 324, 324, 345, 349, 354, 357], "ζ = 1/2": [93, 93, 101, 101, 166, 166, 178, 178, 192, 192, 205, 205, 210, 210, 222, 222, 243, 243, 322, 322, 346, 346, 356, 356]}, "(ζ, ζ, 0)": {"ζ = 0": [0, 0, 0, 119, 119, 137, 147, 147, 183, 183, 190, 193, 193, 219, 219, 220, 232, 256, 331, 332, 347, 347, 355, 355], "ζ = 1/8": [34, 40, 74, 114, 125, 146, 149, 153, 183, 184, 189, 197, 197, 215, 221, 227, 230, 252, 327, 331, 345, 348, 353, 355], "ζ = 1/4*": [39, 79, 110, 140, 141, 157, 169, 179, 183, 186, 189, 201, 205, 211, 221, 226, 232, 250, 322, 329, 346, 348, 353, 355], "ζ = 3/8*": [84, 109, 111, 160, 167, 169, 184, 184, 189, 191, 193, 199, 211, 214, 216, 221, 230, 258, 314, 328, 337, 348, 356, 358], "ζ = 1/2": [103, 109, 126, 161, 173, 178, 179, 184, 186, 194, 203, 211, 211, 213, 213, 218, 233, 260, 310, 328, 332, 348, 356, 360]}, "(ζ, ζ, ζ)": {"ζ = 0": [0, 0, 0, 119, 119, 137, 147, 147, 183, 183, 190, 193, 193, 219, 219, 220, 232, 256, 331, 332, 347, 347, 355, 355], "ζ = 1/8*": [23, 51, 87, 117, 134, 138, 159, 171, 181, 183, 195, 198, 201, 208, 223, 226, 234, 249, 328, 331, 347, 348, 354, 354], "ζ = 1/4*": [79, 104, 138, 143, 151, 154, 180, 181, 184, 195, 197, 201, 208, 213, 215, 223, 236, 242, 323, 328, 347, 349, 350, 352], "ζ = 3/8*": [131, 148, 163, 167, 170, 170, 182, 185, 189, 196, 196, 207, 207, 211, 213, 218, 224, 234, 323, 328, 345, 347, 349, 351], "ζ = 1/2": [172, 172, 172, 172, 178, 178, 190, 190, 190, 190, 192, 192, 207, 207, 207, 207, 221, 221, 327, 327, 348, 348, 348, 348]}}, "density_of_states": {"bin_width_cm-1": 20, "percent_of_modes": [0, 0, 1, 1, 2, 5, 5, 5, 10, 16, 18, 8, 4, 0, 0, 2, 7, 16, 0]}, "mean_frequency_cm-1": 221, "mean_frequency_by_element_cm-1": {"V": 192, "Al": 309}, "debye_temperature_of_the_mean_frequency_K": 424, "widest_gap_cm-1": 50, "branch_groups": [{"branches": 18, "range_cm-1": [0, 260], "kinetic_energy_percent": {"V": 95}}, {"branches": 6, "range_cm-1": [310, 360], "kinetic_energy_percent": {"Al": 84, "V": 16}}], "zero_point_energy_meV_per_atom": 41.1, "vibrational_free_energy_meV_per_atom": {"50 K": 41, "100 K": 39, "200 K": 26, "298 K": 3, "600 K": -108, "1000 K": -314}, "vibrational_entropy_J_per_K_mol_atoms": {"50 K": 1.3, "100 K": 6.6, "200 K": 17.9, "298 K": 26.5, "600 K": 43.0, "1000 K": 55.5}, "isochoric_heat_capacity_J_per_K_mol_atoms": {"50 K": 3.6, "100 K": 12.1, "200 K": 20.0, "298 K": 22.5, "600 K": 24.3, "1000 K": 24.7}, "isochoric_specific_heat_at_298_K_J_per_g_K": 0.501, "mean_on_site_force_constant_N_per_m": {"V": 120, "Al": 161}, "rms_displacement_along_one_axis_at_298_K_Å": null, "rms_displacement_along_one_axis_at_0_K_Å": null}, "ground_state": {"method": "r²SCAN", "program": "dft", "energy_above_hull_meV_per_atom": 19, "magnetic_order": "antiferromagnetic"}, "notes_on_the_results": {"notes": ["No mode is imaginary at the wavevectors that were calculated. Between them the interpolation dips to 25i cm⁻¹ in a few modes, which is probably its own error. Calculated directly at q = (1/8, 1/8, 0), where it gave 25i, the lowest mode is 34 cm⁻¹.", "The zone's boundary is listed only where a wave doubles the cell. The softest mode there has 83% of its kinetic energy on V and 17% on Al, and moves the atoms mostly across the wavevector.", "The displacements are unsettled and may be far off, and the sums at 50 to 200 K are less sure than the rest, since they rest on the longest waves, which the interpolation makes too soft.", "The forces are those of its calculated antiferromagnetic order at 0 K.", "The dispersion's lines are in the reciprocal axes of the conventional cell, and run from Γ up to the wave that doubles the primitive cell. A point with * is interpolated, which is least sure for the lowest branches, and can make a real mode imaginary. On a superlattice under 10 Å across, a low mode with * can be off by half or more, as one was in our test of HfVGe. The moments make some equivalent directions unlike. Each line is only one of those, and its indices don't say which. Here the interpolation may well make the lowest modes too soft.", "The remaining notes are on the crystal's structure and ground state.", "The crystal lies 19 meV per atom above another structure of this formula, one built by analogy with a form of Ir₂VAl, in space group P4/mmm.", "In its magnetic order, a distortion strains the crystal by up to 0.9% and shifts atoms by up to 0.06 Å, which is averaged out in the structure that is given."]}, "run_times": {"this_property": ["r²SCAN single point, 30 runs (spin-polarised): from 55 s (8 atoms, 864 k-points) to 2.5 h (64 atoms, 96 k-points) on 16 vCPUs, summing to 13 h.", "r²SCAN single point (8 atoms, 768 k-points, spin-polarised): 2.2 min on 4 vCPUs (AMD EPYC).", "phonopy, phonon spectrum and thermal properties from given force constants (8 atoms): 2 s on 4 vCPUs (AMD EPYC).", "phonopy, phonon density of states from given force constants (8 atoms): 2 s on 4 vCPUs (Intel Xeon).", "phonopy, phonon dispersion from given force constants (8 atoms): 2 s on 4 vCPUs (Intel Xeon).", "Together these used 201 vCPU-hours."]}}